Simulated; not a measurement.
{"formula": "GdCu4Ag", "space_group": "F-43m", "property": "optical response and colour of a metal", "method": {"name": "r²SCAN", "program": "dft", "known_error": "In our tests on 21 metals, its reflectance near 633 nm missed the measured one by 4 percentage points in the median, but by 19 to 28 in copper, TiN and AuAl₂, and in an earlier test by 38 in VN."}, "notes": ["The spectrum is that of independent particles, without local fields or spin–orbit coupling. The free electrons' damping isn't calculated, but taken as 0.1 eV. The transitions between bands are smeared by 0.1 eV, and their lifetimes, which would smooth peaks and dips, are left out.", "A reflectance is a flat surface's at normal incidence, and the colour is that of its mirror reflection in daylight. They and ε are means over polarisations. The film is free-standing and has that mean ε, and the sunlight is AM1.5G. The sphere is far smaller than the wavelength, and a value for a range is a mean over photon energy.", "The lowest plasmon is taken as the first energy at which ε₁ rises through zero with an ε₂ under 2, or under 5 if that zero is sharp. The strongest peak of energy loss can lie far higher. Over 8 eV ε₁ often grazes zero, so the plasmon can be many eV wide, and another zero could have counted. Its energy hasn't been tested against measurement.", "The remaining notes are on the crystal's structure and ground state.", "r²SCAN can choose the wrong magnetic order in a metal."], "caution": "The crystal's structure or ground state is in some doubt; see the notes after the results.", "structure": {"cell": {"a": 7.114}, "sites": [["Gd", "4a", 0, 0, 0], ["Cu", "16e", 0.6237, 0.6237, 0.6237], ["Ag", "4c", 0.25, 0.25, 0.25]], "relaxed_in": "r²SCAN", "starting_structure": "a calculated one from the Open Quantum Materials Database"}, "values": {"unscreened_plasma_energy_of_free_electrons_eV": 3.34, "lowest_plasmon_eV": 10.27, "interband_onset_eV": null, "reflectance_percent": {"450 nm": 53, "550 nm": 54, "633 nm": 60, "650 nm": 60}, "permittivity_at_633_nm": {"ε1": -6.0, "ε2": 21}, "interband_ε2": {"0.5 eV": 141, "0.75 eV": 48, "1 eV": 21, "1.25 eV": 11, "1.5 eV": 10, "2 eV": 19, "3 eV": 9.2, "5 eV": 6.9}, "plasmonic_quality_−ε1/ε2_at_633_nm": 0.29, "colour_CIELAB": {"L*": 80, "a*": 2, "b*": 3, "C*": 3}, "sunlight_absorbed_by_an_opaque_piece_percent": 38, "daylight_through_a_10_nm_film_percent": 27, "absorption_of_a_small_sphere_in_water_um2_per_um3": {"400 to 700 nm": 20, "700 to 1350 nm": 7.2}, "mean_interband_ε2_from_800_to_2500_nm": 34}, "ground_state": {"method": "r²SCAN", "program": "dft", "energy_above_hull_meV_per_atom": 0, "magnetic_order": "antiferromagnetic", "kind_of_order_is_decided_in_this_method": false}, "notes_on_the_results": {"notes": ["The mean ε₁ first rises through zero at 1.52 eV, but with an ε₂ of 11 that is too damped to count as a plasmon. The lowest zero that is sharp, or has little loss, is the plasmon at 10.27 eV.", "Up to 8 eV, the mean ε₂ of the transitions between bands has local peaks of 25 at 1.8 eV and 9.0 at 4.4 eV. It is already over 1 at 0.3 eV, the lowest energy that is looked at, so no onset is given. A clear window, in which it stays under 1 just above the plasmon, is looked for only where the plasmon lies under 5 eV.", "Between 0.5 and 5 eV, a small sphere of it in water absorbs with its most prominent peak at 1.47 eV, where its cross-section for each volume is 15 μm² per μm³ and ε is −3.2 + 10i for the polarisation that absorbs most. By 5 eV that cross-section has risen further, to 69. The sphere's plasmon needs ε₁ near −3.5 and a small ε₂.", "r²SCAN puts the filled d bands of Cu too high, so any transitions from them begin too low, in a true metal by some tenths of an eV. These are the figures of the magnetic order that is given, and can change much with that order. The plasma energy and colour can be far off if the moments are false. Its magnetic order, with its orbitals, has less symmetry than the structure, and so adds to any difference between polarisations. Domains, or warmth, would average that part out. r²SCAN misplaces the f levels of Gd, so the transitions from or to them are unreliable.", "The remaining notes are on the crystal's structure and ground state.", "The magnetic order is undecided, since the lowest states are too close to rank with confidence."]}, "run_times": {"this_property": ["r²SCAN single point with independent-particle optics (12 atoms, 512 k-points, 79 empty bands, spin-polarised): 1.9 h on 16 vCPUs (AMD EPYC)."]}}